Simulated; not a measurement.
{"formula": "TaCl5", "space_group": "C2/m", "property": "relaxed structure and ground state", "method": {"name": "LDA", "program": "dft", "in_general": "The crystal is relaxed with density functional theory in a plane-wave PAW code, using LDA, the local density approximation, with spin. DFT starts from a learned potential's guess (PET-MAD or PET-OMat) where that lies near the starting structure, and from the starting structure too where the guess goes far. A few collinear magnetic orders are tried wherever a moment survives, and the relaxation keeps the starting symmetry unless such an order lowers it. All this is at 0 K, for perfectly ordered crystals, without zero-point energy, spin–orbit coupling, a Hubbard U or long-range dispersion forces.", "caveats": ["Its PAW files were made for PBE, and in tests two programs' LDA formation energies typically differed by 0.01 eV per atom, and by 0.02 in oxides."]}, "values": {"volume_Å3_per_atom": 23.96, "density_g_per_cm3": 4.14, "formation_energy_eV_per_atom": -1.554, "band_gap_eV": 2.59, "least_direct_gap_eV": 2.64, "magnetic_order": "none"}, "structure": {"cell": {"a": 17.79, "b": 17.301, "c": 5.606, "beta": 90.44}, "sites": [["Ta", "4g", 0, 0.1113, 0], ["Ta", "8j", 0.1669, 0.3887, 0.4889], ["Cl", "4i", 0.0529, 0, 0.2339], ["Cl", "4i", 0.2803, 0, 0.7423], ["Cl", "4i", 0.3861, 0, 0.2804], ["Cl", "8j", 0.0568, 0.1939, 0.2527], ["Cl", "8j", 0.0627, 0.402, 0.248], ["Cl", "8j", 0.1042, 0.0978, 0.7645], ["Cl", "8j", 0.1101, 0.3064, 0.7399], ["Cl", "8j", 0.2237, 0.3063, 0.2383], ["Cl", "8j", 0.2289, 0.0977, 0.2708]], "relaxed_in": "LDA", "starting_structure": "a measured one from the Crystallography Open Database", "before_relaxation": {"space_group": "C2/m", "cell": {"a": 18.278, "b": 17.766, "c": 5.85, "beta": 90.62}, "sites": [["Ta", "4g", 0, 0.1106, 0], ["Ta", "8j", 0.1667, 0.3893, 0.4772], ["Cl", "4i", 0.052, 0, 0.225], ["Cl", "4i", 0.2806, 0, 0.7446], ["Cl", "4i", 0.3858, 0, 0.3014], ["Cl", "8j", 0.056, 0.1915, 0.2408], ["Cl", "8j", 0.0651, 0.4019, 0.244], ["Cl", "8j", 0.1021, 0.0974, 0.7735], ["Cl", "8j", 0.1109, 0.3089, 0.7155], ["Cl", "8j", 0.2226, 0.3087, 0.2389], ["Cl", "8j", 0.2316, 0.0976, 0.2893]]}}, "measured": ["Measured at 193 K: a = 18.278 Å, b = 17.766 Å, c = 5.850 Å and β = 90.62° (Rabe and Müller, Zeitschrift für Kristallographie - New Crystal Structures 215, 1, 2000; COD 8101222). The relaxed volume is 9.2% smaller. In the measured cell, the relaxed fractional coordinates put every atom within 0.15 Å of its measured place."], "notes_on_the_results": {"notes": ["Relaxed TaCl₅: space group C2/m, 36 atoms in the primitive cell, 23.96 Å³ per atom, 4.14 g/cm³", "Neighbours: Ta1 and Ta2 have 6 Cl at 2.25 to 2.51 Å [TaCl₆ octahedron, uneven bonds, angles 80 to 101°]. Cl1, Cl2 and Cl3 have 2 Ta at 2.51 Å (100° apart). Cl4, Cl5, Cl6, Cl7, Cl8 and Cl9 have 1 Ta at 2.25 to 2.30 Å. The shortest Ta–Ta distance is 3.85 Å.", "The strongest bonds, judged by their lengths, form separate Ta₂Cl₁₀ groups, and the shortest contact between those is Cl–Cl at 3.41 Å.", "Formation energy: −1.554 eV per atom, from bcc Ta (space group Im-3m) and Cl₂ molecules.", "Magnetism: no moments survive from a start with parallel spins.", "Band gap (LDA): 2.59 eV, indirect, from Γ to the zone-boundary point k = (1, 0, 0). The least direct gap is 2.64 eV, at Γ. Here k is in the reciprocal axes of the conventional cell."]}, "run_times": {"this_calculation": ["The learned potential PET-MAD, first guess at the structure, which DFT may not use (36 atoms): 17 s on 4 vCPUs (AMD EPYC).", "LDA single point (36 atoms, 12 k-points, spin-polarised): 23 s on 16 vCPUs (Intel Xeon).", "LDA relaxation, 2 runs (36 atoms): 13 s (63 k-points, 2 steps) and 34 s (12 k-points, 8 steps) on 16 vCPUs.", "LDA single point with band energies, 2 runs (36 atoms, 12 k-points): 6 s (bands at 10 k-points) and 14 s (bands at 25 k-points) on 16 vCPUs (AMD EPYC).", "Together these used 25 vCPU-minutes."]}}